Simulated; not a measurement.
{"formula": "CaEu2Te3", "space_group": "P-3m1", "property": "relaxed structure and formation energy", "method": {"name": "r²SCAN+rVV10", "program": "our DFT code"}, "notes": ["A learned potential took the relaxation's first steps, and DFT finished it. No distortion of lower symmetry was looked for, except any that an order of spins or orbitals brings, so the crystal may be unstable against one.", "The hull is built from a list of measured and predicted phases of these elements, in the same method. Most of those were relaxed by a learned potential and then loosely by DFT, which in a few left the potential's cell as it was.", "A label such as Te1 counts that element's sites, in the structure's order.", "Our list of phases has no other structure of this formula, so none was compared.", "r²SCAN can make the volume of a compound of divalent Eu 5% too small."], "caution": "Some of these results are doubtful; see the notes after them.", "structure": {"cell": {"a": 4.567, "c": 11.189}, "sites": [["Ca", "1a", 0, 0, 0], ["Eu", "2d", "1/3", "2/3", 0.3306], ["Te", "1b", 0, 0, 0.5], ["Te", "2d", "1/3", "2/3", 0.8398]], "relaxed_in": "r²SCAN+rVV10", "before_relaxation": {"source": "a calculated one from the Open Quantum Materials Database", "space_group": "P-3m1", "cell": {"a": 4.588, "c": 11.233}, "sites": [["Ca", "1a", 0, 0, 0], ["Eu", "2d", "1/3", "2/3", 0.3308], ["Te", "1b", 0, 0, 0.5], ["Te", "2d", "1/3", "2/3", 0.8387]]}}, "values": {"formation_energy_eV_per_atom": -1.952, "energy_above_hull_meV_per_atom": 5, "cohesive_energy_eV_per_atom": 4.37, "band_gap_eV": 0.0, "states_at_fermi_level_per_eV_per_atom": 0.15, "unenhanced_sommerfeld_coefficient_mJ_per_K2_per_mol_of_atoms": 0.35, "density_g_per_cm3": 5.97, "volume_Å3_per_atom": 33.68, "magnetic_order": "ferromagnetic", "kind_of_order_is_decided_in_this_method": false, "net_moment_μB_per_formula_unit": 14.0, "formation_energy_with_spin_orbit_eV_per_atom": -1.942, "band_gap_with_spin_orbit_eV": 0.0, "states_at_fermi_level_with_spin_orbit_per_eV_per_atom": null, "dimensions_of_bonding": 3, "is_polar": false, "nearest_neighbours_Å": {"Ca–Te": 3.19, "Eu–Te": 3.25}, "neighbours": {"Ca": "6 Te at 3.19 Å [CaTe₆ octahedron]", "Eu": "6 Te at 3.25 Å [EuTe₆ octahedron]", "Te1": "6 Eu at 3.25 Å", "Te2": "3 Ca at 3.19 Å and 3 Eu at 3.25 Å"}, "lowest_mixture_of_other_formulas": [{"formula": "EuTe", "space_group": "Fm-3m", "share_of_atoms": 0.667, "formation_energy_eV_per_atom": -1.973, "structure_is_from": "the Materials Project"}, {"formula": "CaTe", "space_group": "Fm-3m", "share_of_atoms": 0.333, "formation_energy_eV_per_atom": -1.927, "structure_is_from": "the Materials Project"}], "energy_above_that_mixture_meV_per_atom": 5}, "notes_on_the_results": {"notes": ["The values with spin–orbit coupling rest on a further run, with no atom moved and the spins started along c. All the others leave it out. In our tests on six compounds, our DFT code and VASP differed by 0.01 eV per atom on average in the coupling's effect on the formation energy. The states vary steeply with energy near the Fermi level, so their average can be far from the density at that level itself.", "The states at the Fermi level are averaged over about 0.1 eV. Its bands overlap so little that this average may be what gives it most of them, so they and the Sommerfeld coefficient are only rough.", "Through its 6 Te, Ca shares edges with 6 Ca and 6 Eu, and corners with 6 Eu. Through its 6 Te, Eu shares edges with 3 Ca and 9 Eu, and corners with 3 Ca and 3 Eu (Eu–Te–Eu 180°).", "The formation energy is relative to fcc Ca, distorted bcc Eu (antiferromagnetic in r²SCAN+rVV10) and trigonal Te.", "The magnetic order is undecided, since the lowest states are too close to rank with confidence.", "It has no gap, as the valence and conduction bands overlap, by at least 0.15 eV. r²SCAN puts europium's filled 4f states too high, which often closes a gap, and then makes its magnetic order unreliable. In that functional the crystal's electrons nearly fill whole bands, so the real one may well be a semiconductor.", "With spin–orbit coupling it has no gap, as the valence and conduction bands, of both spins together, overlap by at least 0.09 eV. Without it there is none, as they overlap by at least 0.15 eV. The two overlaps come from different k-points, so a change in them needn't all be the coupling's.", "r²SCAN+rVV10 can choose the wrong magnetic order in a metal."], "on_the_method": {"known_error": "On compounds with a large volume per atom in our tests, it missed measured formation enthalpies by 0.06 eV per atom and volumes by 1.7% on average. Its competing phases and elements may have used any of our builds. Put on one zero, their energies agreed within 0.13 meV per atom in nine of ten, but about one magnetic run in fifty ended in another state."}}, "run_times": {"relaxation_and_ground_state": ["The learned potential PET-OMat, first guess at the structure, which DFT may not use (6 atoms): 16 s on 4 vCPUs (AMD EPYC).", "Our DFT code, r²SCAN+rVV10 single point, 4 runs (6 atoms, spin-polarised): from 18 s (50 k-points) to 25 s (243 k-points, light settings) on 4 vCPUs (Intel Xeon), summing to 84 s.", "Our DFT code, r²SCAN+rVV10 single point, 10 runs (spin-polarised): from 8 s (12 atoms, 144 k-points, light settings) to 43 s (24 atoms, 72 k-points, light settings) on 16 vCPUs, summing to 3.2 min.", "Our DFT code, r²SCAN+rVV10 relaxation (6 atoms, 243 k-points, spin-polarised, 4 steps): 11 s on 16 vCPUs (Intel Xeon).", "Our DFT code, r²SCAN+rVV10 single point with band energies, 3 runs (6 atoms, 576 k-points, spin-polarised): from 11 s (bands at 9 k-points) to 51 s (bands at 379 k-points) on 16 vCPUs (Intel Xeon), summing to 89 s.", "Our DFT code, r²SCAN+rVV10 single point with density of states (6 atoms, 144 k-points, 1,152-point k-mesh for the density of states, spin-polarised): 8 s on 16 vCPUs (AMD EPYC).", "Our DFT code, r²SCAN+rVV10+SOC single point with density of states (6 atoms, 144 k-points, 1,152-point k-mesh for the density of states): 49 s on 16 vCPUs (Intel Xeon).", "Our DFT code, r²SCAN+rVV10+SOC single point with band energies (6 atoms, 144 k-points, bands at 11 k-points): 9 s on 16 vCPUs (AMD EPYC).", "Together these used 1.7 vCPU-hours."]}}